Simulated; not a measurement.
{"formula": "NaGaTeSe", "space_group": "Cc", "property": "relaxed structure and formation energy", "method": {"name": "r²SCAN+rVV10", "program": "dft"}, "notes": ["The values with spin–orbit coupling rest on a further run, with no atom moved. All the others leave it out.", "The hull is built from a list of measured and predicted phases of these elements, in the same method. Most of those were relaxed by a learned potential and then loosely by DFT, which in a few left the potential's cell as it was.", "Our list of phases has no other structure of this formula, so none was compared.", "The gap in r²SCAN+rVV10 is typically 20 to 30% too narrow, by our tests.", "With spin–orbit coupling a gap in r²SCAN+rVV10 is usually too narrow, so it needn't be nearer the real one than the gap without."], "caution": "Some of these results are doubtful; see the notes after them.", "values": {"formation_energy_eV_per_atom": -0.841, "energy_above_hull_meV_per_atom": 16, "cohesive_energy_eV_per_atom": 3.18, "band_gap_eV": 2.21, "gap_is_direct": true, "least_direct_gap_eV": 2.21, "density_g_per_cm3": 4.33, "volume_Å3_per_atom": 28.69, "magnetic_order": "none", "formation_energy_with_spin_orbit_eV_per_atom": -0.837, "band_gap_with_spin_orbit_eV": 2.1, "least_direct_gap_with_spin_orbit_eV": 2.1, "dimensions_of_bonding": 3, "is_polar": true, "nearest_neighbours_Å": {"Ga–Se": 2.4, "Ga–Te": 2.61, "Na–Se": 2.89}, "neighbours": {"Na": "2 Se at 2.89 and 2.92 Å and 3 Te (1 at 3.09, 1 at 3.21 and 1 at 3.53 Å) [NaSe₂Te₃ square pyramid]", "Ga": "2 Se at 2.40 Å and 2 Te at 2.61 and 2.63 Å [GaSe₂Te₂ tetrahedron, angles 99 to 126°]", "Te": "2 Ga at 2.61 and 2.63 Å (115° apart) and 3 Na (1 at 3.09, 1 at 3.21 and 1 at 3.53 Å)", "Se": "2 Ga at 2.40 Å (113° apart) and 2 Na at 2.89 and 2.92 Å"}, "shortest_distances_of_other_pairs_Å": {"Na–Ga": 3.74}, "lowest_mixture_of_other_formulas": [{"formula": "Na4Ga2Se5", "space_group": "P2_1/c", "share_of_atoms": 0.55, "formation_energy_eV_per_atom": -1.1, "structure_is_by_analogy": true}, {"formula": "NaGa3Te5", "space_group": "R32", "share_of_atoms": 0.45, "formation_energy_eV_per_atom": -0.561, "structure_is_from": "the Materials Project"}], "energy_above_that_mixture_meV_per_atom": 16}, "structure": {"cell": {"a": 9.35, "b": 10.213, "c": 6.483, "beta": 132.14}, "sites": [["Na", "4a", 0, 0.1348, 0], ["Ga", "4a", -0.006, 0.3849, 0.4156], ["Te", "4a", 0.1307, 0.1542, 0.6523], ["Se", "4a", 0.0866, 0.4079, 0.1504]], "relaxed_in": "r²SCAN+rVV10", "before_relaxation": {"source": "a calculated one from the Open Quantum Materials Database", "space_group": "Cc", "cell": {"a": 9.491, "b": 9.509, "c": 7.051, "beta": 129.37}, "sites": [["Na", "4a", 0, 0.1379, 0], ["Ga", "4a", 0.0274, 0.3843, 0.4993], ["Te", "4a", 0.173, 0.1478, 0.7487], ["Se", "4a", 0.121, 0.4035, 0.2473]]}}, "notes_on_the_results": {"notes": ["DFT reaches this structure both by itself and after a learned potential has taken the relaxation's first steps. No distortion of lower symmetry was looked for, except any that an order of spins or orbitals brings, so the crystal may be unstable against one.", "The crystal's relaxation moved far from the starting structure.", "Through its 3 Te and 2 Se, Na shares edges with 2 Na and 1 Ga, and corners with 4 Na (Na–Se/Te–Na 92 to 148°) and 8 Ga. Through its 2 Te and 2 Se, Ga shares an edge with 1 Na, and corners with 8 Na and 4 Ga (Ga–Se/Te–Ga 113 to 115°).", "The formation energy is relative to bcc Na, α-Ga, trigonal Te and trigonal Se.", "No moments survive from a start with parallel spins.", "The band gap is direct, at Γ."], "on_the_method": {"known_error": "On compounds with a large volume per atom in our tests, it missed measured formation enthalpies by 0.06 eV per atom and volumes by 1.7% on average. Its competing phases and elements may have used any of our builds. Put on one zero, their energies agreed within 0.13 meV per atom in nine of ten, but about one magnetic run in fifty ended in another state."}}, "run_times": {"relaxation_and_ground_state": ["The learned potential PET-MAD, first guess at the structure, which DFT may not use (8 atoms): 9 s on 4 vCPUs (AMD EPYC).", "r²SCAN+rVV10 single point, 4 runs (8 atoms): from 6 s (3×3×3 k-mesh) to 17 s (45 k-points, spin-polarised) on 4 vCPUs, summing to 52 s.", "r²SCAN+rVV10 relaxation (8 atoms, 48 k-points, 7 steps): 10 s on 16 vCPUs (Intel Xeon).", "r²SCAN+rVV10 relaxation, 2 runs (8 atoms, 3×3×3 k-mesh): 12 s (2 steps) and 14 s (7 steps) on 4 vCPUs (Intel Xeon).", "r²SCAN+rVV10 single point with band energies (8 atoms, 48 k-points, bands at 96 k-points): 19 s on 16 vCPUs (AMD EPYC).", "r²SCAN+rVV10 single point with band energies (8 atoms, 48 k-points, bands at 5 k-points): 17 s on 4 vCPUs (Intel Xeon).", "r²SCAN+rVV10+SOC single point with band energies, 2 runs (8 atoms, 3×3×3 k-mesh): 6 s (bands at 11 k-points) and 15 s (with a search for the band edges over many further k-points) on 16 vCPUs.", "Together these used 20 vCPU-minutes."]}}